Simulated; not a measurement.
{"formula": "Cs2K3OsO6", "space_group": "C2/m", "property": "altermagnetism and spin splitting", "method": {"name": "r²SCAN", "program": "dft", "known_error": "Its classing of a given order agreed with a second analysis for all 137 antiferromagnets in our tests, so it is as sure as the calculated order and structure."}, "notes": ["These values belong to the calculated collinear order, which may well not be the real one, and another order would have others.", "In the calculated order, spins are opposed in all of the Os–Os pairs at 6.15 Å and in none at 6.79 Å. The real crystal's pattern can be another.", "The values leave out spin–orbit coupling.", "The remaining notes are on the crystal's structure and ground state.", "The magnetic orders were compared without spin–orbit coupling, which is strong on Os, and can change which is lowest.", "r²SCAN can choose the wrong magnetic order, or give one to a crystal that really has none."], "caution": "The crystal's structure or ground state is in some doubt; see the notes after the results.", "structure": {"cell": {"a": 6.791, "b": 12.009, "c": 6.145, "beta": 111.74}, "sites": [["Cs", "4g", 0, 0.1695, 0], ["K", "2c", 0, 0, 0.5], ["K", "4h", 0, 0.3512, 0.5], ["Os", "2b", 0, 0.5, 0], ["O", "4i", 0.3326, 0, 0.1814], ["O", "8j", 0.1787, 0.3868, 0.2005]], "relaxed_in": "r²SCAN", "starting_structure": "a calculated one from the Alexandria database"}, "values": {"is_altermagnet": false, "largest_spin_moment_within_a_sphere_μB": 0.4}, "ground_state": {"method": "r²SCAN", "program": "dft", "energy_above_hull_meV_per_atom": 29, "magnetic_order": "antiferromagnetic"}, "notes_on_the_results": {"notes": ["It isn't an altermagnet, since a translation takes one spin's atoms to the other's, which makes the two spins' bands the same at every k-point. None of the orders that were searched is one.", "The remaining notes are on the crystal's structure and ground state.", "Without a U, the gap in r²SCAN of a compound with moments on an open d shell can be several times too narrow."]}}